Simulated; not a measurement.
{"formula": "KBi3O4Br2", "space_group": "Amm2", "property": "Bader charges", "method": {"name": "r²SCAN, with Bader's analysis of the density", "program": "our DFT code", "known_error": "In our tests on over 100 crystals, our DFT code's and VASP's mean charges of an element differed by 0.01 e in the median, and by about 0.3 e at most, in perchlorates, where our DFT code's match a calculation with all the electrons."}, "notes": ["A Bader charge is not an oxidation state: in a salt it's usually smaller, and in an alloy it also counts how the atoms share the space.", "Our own script averages the atoms' charges, and gives any maximum of the density on a bond between two like atoms of a non-metal or metalloid to those atoms.", "The values leave out spin–orbit coupling.", "The remaining notes are on the crystal's structure and ground state.", "With spin–orbit coupling a gap in r²SCAN is usually too narrow, so it needn't be nearer the real one than the gap without."], "structure": {"cell": {"a": 5.625, "b": 5.616, "c": 13.19}, "sites": [["K", "2a", 0, 0, 0], ["Bi", "2a", 0, 0, 0.2909], ["Bi", "2b", 0.5, 0, 0.4564], ["Bi", "2b", 0.5, 0, 0.7899], ["O", "8f", 0.2616, 0.2381, 0.3709], ["Br", "2a", 0, 0, 0.6403], ["Br", "2b", 0.5, 0, 0.1285]], "relaxed_in": "r²SCAN", "starting_structure": "a calculated one, made by putting other elements into a structure from the Materials Project or the Crystallography Open Database and relaxing it with the learned potential PET-OMat"}, "values": {"mean_charges_e": {"K": 0.84, "Bi": 1.87, "O": -1.24, "Br": -0.75}, "mean_basin_volumes_Å3": {"K": 18.1, "Bi": 21.0, "O": 14.1, "Br": 35.4}}, "ground_state": {"method": "r²SCAN", "program": "our DFT code", "energy_above_hull_meV_per_atom": 8, "magnetic_order": "none"}, "notes_on_the_results": {"notes": ["The remaining notes are on the crystal's structure and ground state.", "The crystal lies 8 meV per atom above another structure of this formula, one built by analogy with a form of LiBi₃O₄Br₂, in space group Cmcm.", "Without spin–orbit coupling, a wide gap in r²SCAN of an oxide of Bi is typically within about 10% of the measured edge of absorption."]}, "run_times": {"this_property": ["Our DFT code, r²SCAN single point with Bader charges (10 atoms, 200 k-points): 31 s on 4 vCPUs (Intel Xeon)."]}}